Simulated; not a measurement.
{"formula": "Li8Bi2PdO10", "space_group": "C2/m", "property": "band gap", "method": {"name": "HSE06, without phonons or spin–orbit coupling, but for the values that name the coupling", "program": "dft", "known_error": "We have no test on such crystals, and in our tests on nine compounds of Pd, Pt or Ir without moments, none an oxide, fluoride or chloride, HSE06 missed the measured gap by 0.3 eV on average, either way."}, "notes": ["If this gap lies between the filled and the empty d levels of Pd, excitations within that shell can absorb light far below it.", "HSE06's band edges were sought on its k-mesh, at points where the ground state's bands lie at or near their edges, and where its own levels pointed to a narrower gap. So a place that symmetry doesn't fix is usually taken from those bands, and is only rough.", "The change that spin–orbit coupling makes to the gap is from HSE06 made self-consistent with it.", "Coordinates of k are in the reciprocal axes of the conventional cell."], "structure": {"cell": {"a": 9.665, "b": 4.212, "c": 11.031, "beta": 105.58}, "sites": [["Li", "4i", 0.0831, 0, 0.613], ["Li", "4i", 0.2484, 0, 0.907], ["Li", "4i", 0.3798, 0, 0.5391], ["Li", "4i", 0.4513, 0, 0.1972], ["Bi", "4i", 0.1834, 0, 0.2804], ["Pd", "2a", 0, 0, 0], ["O", "4i", 0.0362, 0, 0.8299], ["O", "4i", 0.1293, 0, 0.4463], ["O", "4i", 0.2121, 0, 0.0917], ["O", "4i", 0.326, 0, 0.7389], ["O", "4i", 0.4002, 0, 0.3592]], "relaxed_in": "r²SCAN", "starting_structure": "a measured one from the Crystallography Open Database"}, "values": {"band_gap_eV": 2.57, "gap_type": "indirect", "valence_top_at": "near k = (1, 0.38, 0)", "conduction_bottom_at": "Γ", "least_direct_gap_eV": 2.65, "least_direct_gap_at": "Γ", "band_gap_with_spin_orbit_eV": 2.56, "least_direct_gap_with_spin_orbit_eV": 2.65}, "ground_state": {"method": "r²SCAN", "program": "dft", "energy_above_hull_meV_per_atom": 0, "band_gap_eV": 1.5, "band_gap_with_spin_orbit_eV": 1.48, "magnetic_order": "none"}, "run_times": {"this_property": ["HSE06 single point with band energies, 2 runs (21 atoms): 18 s (25 k-points, bands at 1 k-point) and 51 s (100 k-points, bands at 6 k-points) on 16 vCPUs (AMD EPYC).", "HSE06+SOC single point with band energies (21 atoms, 25 k-points, bands at 1 k-point): 2.1 min on 16 vCPUs (AMD EPYC).", "Together these used 53 vCPU-minutes."]}}